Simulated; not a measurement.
{"formula": "Bi(SeO3)Cl", "space_group": "Pnma", "property": "phonon spectrum", "method": {"name": "harmonic phonons by finite displacements in r²SCAN", "program": "The DFT code for the forces and phonopy 4.13 for the interpolation, with our own scripts for the force constants and sums", "known_error": "In our tests of r²SCAN on insulators without moments, the highest optical frequency at Γ, without any longitudinal shift, was typically 1.3% from the measured one (91 crystals) and the entropy at 298 K 1.2% (62), with nine in ten within about 6 and 4%, but one soft polar mode was 30% too low."}, "notes": ["The force constants are from frozen waves at 8 distinct wavevectors, on a superlattice that is at least 10 Å across.", "The LO–TO splitting is from Born charges and ε∞ found by perturbation theory with r²SCAN.", "The sums over the modes are given whether or not the crystal survives to each temperature, and leave out anharmonicity and thermal expansion.", "An instability between the calculated wavevectors could be missed, as could a weak one to a uniform strain.", "The Debye temperature is that of a Debye spectrum with the same mean frequency, and can lie far from the usual one, which rests on the sound waves.", "Wavevectors q are in the reciprocal axes of the conventional cell.", "The vibrations are calculated without spin–orbit coupling, which can shift them with such heavy atoms.", "The remaining notes are on the crystal's structure and ground state.", "With spin–orbit coupling a gap in r²SCAN is usually too narrow, so it needn't be nearer the real one than the gap without."], "caution": "Some of these results are doubtful; see the notes after them.", "structure": {"cell": {"a": 11.904, "b": 5.336, "c": 7.006}, "sites": [["Bi", "4c", 0.0497, 0.25, 0.2049], ["Se", "4c", 0.2886, 0.25, 0.5131], ["Cl", "4c", 0.4395, 0.25, 0.8913], ["O", "4c", 0.2302, 0.25, 0.2923], ["O", "8d", 0.1166, 0.5112, 0.976]], "relaxed_in": "r²SCAN", "starting_structure": "a measured one from the Crystallography Open Database"}, "values": {"has_imaginary_modes": false, "highest_frequency_cm-1": 833, "optical_frequencies_at_gamma_cm-1": [27, 41, 48, 51, 52, 52, 56, 61, 64, 69, 73, 78, 88, 101, 101, 102, 104, 107, 112, 113, 119, 123, 132, 139, 140, 143, 143, 150, 151, 155, 160, 170, 172, 181, 184, 185, 196, 210, 211, 221, 242, 279, 281, 305, 306, 373, 378, 381, 394, 394, 394, 395, 402, 482, 501, 506, 512, 623, 624, 654, 654, 692, 696, 714, 796, 818, 820, 825, 833], "frequencies_at_zone_boundary_cm-1": {"q = (0, 0, 1/2)": [22, 22, 37, 37, 45, 45, 46, 46, 65, 65, 71, 71, 72, 72, 92, 92, 95, 95, 97, 97, 112, 112, 116, 116, 122, 122, 133, 133, 147, 147, 159, 159, 160, 160, 171, 171, 181, 181, 183, 183, 211, 211, 235, 235, 291, 291, 306, 306, 376, 376, 380, 380, 394, 394, 399, 399, 497, 497, 519, 519, 624, 624, 654, 654, 720, 720, 736, 736, 820, 820, 829, 829], "q = (1/2, 0, 1/2)": [23, 23, 37, 37, 42, 42, 46, 46, 66, 66, 72, 72, 74, 74, 93, 93, 94, 94, 97, 97, 114, 114, 117, 117, 124, 124, 125, 125, 153, 153, 161, 161, 163, 163, 170, 170, 177, 177, 181, 181, 216, 216, 233, 233, 294, 294, 299, 299, 380, 380, 384, 384, 386, 386, 394, 394, 500, 500, 517, 517, 624, 624, 654, 654, 718, 718, 740, 740, 820, 820, 829, 829], "q = (1/2, 0, 0)": [23, 23, 34, 34, 42, 42, 42, 42, 54, 54, 59, 59, 74, 74, 92, 92, 101, 101, 105, 105, 111, 111, 117, 117, 119, 119, 126, 126, 146, 146, 161, 161, 166, 166, 177, 177, 182, 182, 192, 192, 211, 211, 233, 233, 280, 280, 326, 326, 380, 380, 382, 382, 394, 394, 399, 399, 495, 495, 518, 518, 624, 624, 654, 654, 694, 694, 796, 796, 822, 822, 832, 832], "q = (0, 1/2, 1/2)": [41, 41, 42, 42, 57, 57, 61, 61, 68, 68, 79, 79, 89, 89, 101, 101, 103, 103, 112, 112, 122, 122, 134, 134, 135, 135, 145, 145, 146, 146, 159, 159, 168, 168, 176, 176, 196, 196, 210, 210, 242, 242, 248, 248, 273, 273, 276, 276, 358, 358, 389, 389, 397, 397, 400, 400, 490, 490, 507, 507, 666, 666, 685, 685, 702, 702, 723, 723, 816, 816, 824, 824], "q = (1/2, 1/2, 1/2)": [44, 44, 44, 44, 60, 60, 60, 60, 71, 71, 71, 71, 100, 100, 100, 100, 104, 104, 104, 104, 128, 128, 128, 128, 141, 141, 141, 141, 152, 152, 152, 152, 174, 174, 174, 174, 202, 202, 202, 202, 245, 245, 245, 245, 274, 274, 274, 274, 372, 372, 372, 372, 398, 398, 398, 398, 500, 500, 500, 500, 672, 672, 672, 672, 716, 716, 716, 716, 820, 820, 820, 820], "q = (0, 1/2, 0)": [50, 50, 53, 53, 60, 60, 61, 61, 69, 69, 74, 74, 79, 79, 101, 101, 102, 102, 114, 114, 131, 131, 138, 138, 139, 139, 140, 140, 146, 146, 153, 153, 168, 168, 172, 172, 196, 196, 206, 206, 245, 245, 254, 254, 271, 271, 279, 279, 358, 358, 387, 387, 399, 399, 399, 399, 489, 489, 505, 505, 666, 666, 684, 684, 711, 711, 726, 726, 815, 815, 823, 823], "q = (1/2, 1/2, 0)": [51, 51, 51, 51, 58, 58, 58, 58, 72, 72, 72, 72, 96, 96, 96, 96, 103, 103, 103, 103, 135, 135, 135, 135, 139, 139, 139, 139, 152, 152, 152, 152, 168, 168, 168, 168, 202, 202, 202, 202, 251, 251, 251, 251, 274, 274, 274, 274, 372, 372, 372, 372, 398, 398, 398, 398, 499, 499, 499, 499, 673, 673, 673, 673, 721, 721, 721, 721, 819, 819, 819, 819]}, "dispersion_cm-1": {"(ζ, 0, 0)": {"ζ = 0": [0, 0, 0, 27, 41, 48, 51, 52, 52, 56, 62, 64, 69, 73, 81, 88, 101, 101, 102, 104, 108, 112, 113, 119, 123, 132, 139, 143, 143, 145, 150, 151, 160, 170, 172, 181, 184, 185, 196, 196, 210, 211, 221, 242, 279, 281, 306, 340, 373, 378, 381, 394, 394, 394, 400, 402, 482, 506, 512, 523, 623, 624, 654, 654, 692, 696, 795, 796, 820, 825, 829, 833], "ζ = 1/4*": [13, 18, 23, 27, 40, 46, 50, 52, 52, 53, 55, 62, 73, 74, 85, 93, 98, 101, 102, 107, 109, 113, 113, 118, 121, 127, 129, 133, 145, 149, 155, 157, 162, 169, 172, 181, 183, 188, 189, 195, 211, 211, 225, 240, 279, 281, 312, 336, 375, 379, 381, 393, 394, 394, 396, 402, 487, 502, 515, 521, 623, 624, 654, 654, 693, 695, 795, 796, 820, 824, 830, 833], "ζ = 1/2": [23, 23, 34, 34, 42, 42, 42, 42, 54, 54, 59, 59, 74, 74, 92, 92, 101, 101, 105, 105, 111, 111, 117, 117, 119, 119, 126, 126, 146, 146, 161, 161, 166, 166, 177, 177, 182, 182, 192, 192, 211, 211, 233, 233, 280, 280, 326, 326, 380, 380, 382, 382, 394, 394, 399, 399, 495, 495, 518, 518, 624, 624, 654, 654, 694, 694, 796, 796, 822, 822, 832, 832]}, "(0, ζ, 0)": {"ζ = 0": [0, 0, 0, 27, 41, 51, 52, 52, 56, 61, 64, 69, 73, 78, 88, 101, 101, 102, 104, 107, 112, 113, 118, 123, 132, 139, 139, 143, 143, 150, 151, 155, 160, 167, 170, 172, 181, 184, 185, 196, 210, 221, 242, 252, 279, 281, 305, 306, 373, 381, 381, 394, 394, 394, 395, 402, 482, 501, 506, 512, 624, 654, 654, 692, 696, 711, 714, 796, 818, 820, 825, 833], "ζ = 1/4*": [25, 30, 51, 54, 57, 58, 58, 58, 72, 72, 73, 74, 75, 84, 96, 97, 99, 102, 106, 115, 119, 124, 126, 132, 134, 140, 141, 141, 146, 147, 151, 159, 163, 165, 170, 176, 181, 189, 192, 192, 221, 241, 250, 252, 273, 279, 292, 295, 365, 376, 384, 390, 391, 397, 398, 400, 484, 497, 505, 509, 641, 665, 671, 693, 694, 711, 712, 769, 817, 817, 823, 829], "ζ = 1/2": [50, 50, 53, 53, 60, 60, 61, 61, 69, 69, 74, 74, 79, 79, 101, 101, 102, 102, 114, 114, 131, 131, 138, 138, 139, 139, 140, 140, 146, 146, 153, 153, 168, 168, 172, 172, 196, 196, 206, 206, 245, 245, 254, 254, 271, 271, 279, 279, 358, 358, 387, 387, 399, 399, 399, 399, 489, 489, 505, 505, 666, 666, 684, 684, 711, 711, 726, 726, 815, 815, 823, 823]}, "(0, 0, ζ)": {"ζ = 0": [0, 0, 0, 27, 41, 48, 51, 52, 52, 56, 61, 64, 69, 73, 78, 88, 101, 102, 104, 107, 112, 113, 119, 123, 129, 132, 139, 139, 143, 143, 150, 155, 160, 170, 172, 174, 181, 184, 196, 200, 210, 211, 221, 242, 281, 305, 306, 307, 373, 378, 381, 394, 394, 395, 397, 402, 482, 501, 512, 535, 623, 624, 654, 654, 696, 714, 738, 796, 818, 820, 830, 833], "ζ = 1/4*": [15, 25, 27, 33, 42, 43, 50, 50, 55, 58, 60, 64, 74, 75, 85, 89, 99, 100, 101, 106, 113, 113, 115, 118, 125, 127, 133, 140, 146, 148, 149, 155, 166, 168, 169, 175, 179, 180, 189, 192, 210, 211, 227, 240, 284, 301, 306, 307, 371, 379, 381, 387, 394, 394, 397, 402, 489, 500, 513, 528, 623, 624, 654, 654, 707, 716, 733, 773, 820, 820, 830, 830], "ζ = 1/2": [22, 22, 37, 37, 45, 45, 46, 46, 65, 65, 71, 71, 72, 72, 92, 92, 95, 95, 97, 97, 112, 112, 116, 116, 122, 122, 133, 133, 147, 147, 159, 159, 160, 160, 171, 171, 181, 181, 183, 183, 211, 211, 235, 235, 291, 291, 306, 306, 376, 376, 380, 380, 394, 394, 399, 399, 497, 497, 519, 519, 624, 624, 654, 654, 720, 720, 736, 736, 820, 820, 829, 829]}}, "density_of_states": {"bin_width_cm-1": 50, "percent_of_modes": [6, 17, 18, 14, 6, 5, 1, 11, 0, 3, 3, 0, 1, 5, 4, 1, 6]}, "mean_frequency_cm-1": 285, "mean_frequency_by_element_cm-1": {"Bi": 91, "Se": 246, "Cl": 130, "O": 414}, "debye_temperature_of_the_mean_frequency_K": 547, "widest_gap_cm-1": 88, "branch_groups": [{"branches": 44, "range_cm-1": [0, 257], "kinetic_energy_percent": {"O": 27, "Cl": 27, "Bi": 27, "Se": 20}}, {"branches": 4, "range_cm-1": [268, 340], "kinetic_energy_percent": {"O": 88}}, {"branches": 8, "range_cm-1": [358, 402], "kinetic_energy_percent": {"O": 88, "Se": 10}}, {"branches": 4, "range_cm-1": [482, 535], "kinetic_energy_percent": {"O": 78, "Se": 21}}, {"branches": 8, "range_cm-1": [623, 796], "kinetic_energy_percent": {"O": 84, "Se": 16}}, {"branches": 4, "range_cm-1": [815, 833], "kinetic_energy_percent": {"O": 91}}], "zero_point_energy_meV_per_atom": 53.0, "vibrational_free_energy_meV_per_atom": {"50 K": 52, "100 K": 48, "200 K": 31, "298 K": 6, "600 K": -111, "1000 K": -322}, "vibrational_entropy_J_per_K_mol_atoms": {"50 K": 4.2, "100 K": 10.8, "200 K": 21.2, "298 K": 28.9, "600 K": 44.4, "1000 K": 56.6}, "isochoric_heat_capacity_J_per_K_mol_atoms": {"50 K": 6.8, "100 K": 12.3, "200 K": 17.7, "298 K": 20.5, "600 K": 23.5, "1000 K": 24.4}, "isochoric_specific_heat_at_298_K_J_per_g_K": 0.331, "mean_on_site_force_constant_N_per_m": {"Bi": 155, "Se": 510, "Cl": 43, "O": 214}, "rms_displacement_along_one_axis_at_298_K_Å": null, "rms_displacement_along_one_axis_at_0_K_Å": {"Bi": 0.035, "Se": 0.042, "Cl": 0.068, "O": 0.064}, "rms_displacement_by_axis_at_298_K_Å": null}, "ground_state": {"method": "r²SCAN", "program": "dft", "energy_above_hull_meV_per_atom": 0, "magnetic_order": "none"}, "notes_on_the_results": {"notes": ["The optical frequencies at Γ are without the shift of the longitudinal modes, which takes none above the highest.", "The zone's boundary is listed only where a wave doubles the cell. The softest mode there has 78% of its kinetic energy on Bi and 15% on Se, and moves the atoms mostly along b. Bi moves furthest.", "In the interpolation, a few waves near zero frequency give 11% of the atoms' mass-weighted mean square displacement when warm. So the displacements at 298 K are unsettled and may be far off, and those at 0 K and the sums at 50 to 200 K are less sure than the rest.", "The dispersion's lines are in the reciprocal axes of the conventional cell, and run from Γ up to the wave that doubles the primitive cell. A point with * is interpolated, which is least sure for the lowest branches, and can make a real mode imaginary. At ζ = 0 the longitudinal modes have their shift for that direction. Here the interpolation may well make the lowest modes too soft.", "The remaining notes are on the crystal's structure and ground state.", "The crystal's relaxation began in space group Pna2_1 with 24 atoms in the primitive cell, and ended within 0.03 Å of the higher symmetry of space group Pnma.", "Without spin–orbit coupling, a wide gap in r²SCAN of an oxide of Bi is typically within about 10% of the measured edge of absorption."]}, "run_times": {"this_property": ["r²SCAN single point (24 atoms, 32 k-points): 23 s on 4 vCPUs (AMD EPYC).", "r²SCAN single point, 91 runs: from 10 s (24 atoms, 32 k-points) to 89 s (48 atoms, 16 k-points) on 16 vCPUs, summing to 47 min.", "r²SCAN DFPT permittivity and Born charges with their ground state (24 atoms, 24 k-points, further k-points of its own for the field's response): 29 s on 16 vCPUs (AMD EPYC).", "phonopy, phonon spectrum and thermal properties from given force constants (24 atoms): 4 s on 4 vCPUs (AMD EPYC).", "phonopy, phonon density of states from given force constants (24 atoms): 3 s on 4 vCPUs (AMD EPYC).", "phonopy, phonon dispersion from given force constants (24 atoms): 2 s on 4 vCPUs (AMD EPYC).", "Together these used 13 vCPU-hours."]}}